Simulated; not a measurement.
{"formula": "YTiS3", "space_group": "Pnma", "property": "band gap", "method": {"name": "HSE06, without phonons or spin–orbit coupling", "program": "dft", "known_error": "In our tests on 44 magnetic insulators of 3d metals, HSE06 missed the measured gap, mostly an edge of absorption, by 0.7 eV on average, and was usually too wide."}, "notes": ["The least direct gap is taken within one spin.", "HSE06's band edges were sought on its k-mesh, at points where the ground state's bands lie at or near their edges, and where its own levels pointed to a narrower gap. So a place that symmetry doesn't fix is usually taken from those bands, and is only rough.", "HSE06 can hold up moments and open a false gap in a compound that is really a metal, as many with one d electron or a mixed valence are.", "Coordinates of k are in the reciprocal axes of the conventional cell.", "The remaining notes are on the crystal's structure and ground state.", "Without a U, r²SCAN can turn an insulating sulfide or selenide with moments into a metal, as r²SCAN did GaV₄S₈ in our tests, though most such metals had no gap in HSE06 either.", "r²SCAN can give a metal moments that are too large, or that the real one lacks, and can choose the wrong order."], "values": {"band_gap_eV": 1.17, "gap_type": "indirect", "valence_top_at": "zone-boundary point k = (0.5, 0, 0)", "conduction_bottom_at": "Γ", "least_direct_gap_eV": 1.53, "least_direct_gap_at": "near k = (0.28, 0, 0)", "sizes_of_the_largest_moments_within_atomic_spheres_μB": {"Ti": 0.79}}, "structure": {"cell": {"a": 6.927, "b": 9.194, "c": 6.226}, "sites": [["Y", "4c", 0.1026, 0.25, 0.4532], ["Ti", "4a", 0, 0, 0], ["S", "4c", 0.4614, 0.25, 0.6369], ["S", "8d", 0.1863, 0.5625, 0.6747]], "relaxed_in": "r²SCAN", "starting_structure": "a calculated one from the Alexandria database"}, "ground_state": {"method": "r²SCAN", "program": "dft", "energy_above_hull_meV_per_atom": 43, "band_gap_eV": 0.0, "magnetic_order": "ferromagnetic"}, "notes_on_the_results": {"notes": ["Both edges belong to the majority spin.", "The structure was relaxed as a metal's, since r²SCAN leaves it no gap."]}, "run_times": {"this_property": ["HSE06 single point with band energies, 3 runs (20 atoms, 54 k-points, spin-polarised): from 1.9 min (bands at 21 k-points) to 1.9 min (bands at 20 k-points) on 32 vCPUs (AMD EPYC), summing to 5.7 min."]}}